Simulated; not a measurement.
{"formula": "MgHg2Se3", "space_group": "Imm2", "property": "point defect", "of": {"defect": "Nd on Hg's site"}, "method": {"name": "r²SCAN+rVV10 supercell at one k-point, searched from several starting structures in PBEsol, corrected for its size, and set against HSE06's band edges, with the 4f electrons of Nd held in the core, as many as Nd³⁺ has", "program": "VASP 6.6.1, with our DFT code for the band edges and the permittivity, and pydefect 0.10.1 for the correction", "known_error": "This sort of defect wasn't checked systematically, but donors' levels deeper than 0.1 eV were 0.4 eV from measured ones on average, and anion vacancies' 0.6 eV; any level at which the 4f shell of Nd gains or loses an electron is missing, and so is any charge that needs one; formation energies were 0.5 eV off for Schottky and Frenkel pairs, nearly all in halides, and a like calculation of neutral oxygen vacancies was 0.8 eV off."}, "notes": ["Charges from +1 to −1 were calculated, in a supercell of 48 atoms whose images lie 10.5 Å apart. There, at one mean-value k-point, away from Γ, VASP relaxed eleven defect structures with PBEsol, and then, with r²SCAN+rVV10, the best at each charge that the defect held. A relaxation stops, often at its first step in the second functional, once it is predicted to gain under 4 meV more in the first or 8 meV in the second, and that gain is counted. One that runs out of steps may have up to 50 meV left. The size correction (after Kumagai and Oba) uses a static permittivity of 14.3 to 16.9 by axis, from our DFT code's perturbation theory with r²SCAN. That functional gives this crystal a direct gap of only 0.53 eV, so the permittivity is a rough one, from a coarse k-mesh that avoids the points of high symmetry.", "Only the nearest neighbours are listed, so longer bonds may be left out."], "caution": "Some of these results are doubtful; see the notes after them.", "values": {"host_band_gap_eV": 0.97, "stable_charges": [1, 0], "transition_levels": [{"charges": "+1/0", "above_valence_band_eV": 0.96, "below_conduction_band_eV": 0.01, "kind": "shallow donor"}], "formation_energy_with_fermi_level_at_valence_band_top_eV": {"+1": 0.35, "0": 1.32}, "formation_energy_with_fermi_level_in_mid_gap_eV": 0.84, "growth_for_these_energies": {"favours_the_defect": "most", "chemical_potentials_from_elements_at_0_K_eV": {"Nd": -4.81, "Hg": 0.0}, "in_equilibrium_with": ["the phases into which the crystal would decompose, in its place", "elemental Hg", "solid HgSe from the Materials Project", "solid Nd₂Se₃ (structure by analogy)"]}}, "structure": {"cell": {"a": 4.314, "b": 12.865, "c": 6.041}, "sites": [["Mg", "2a", 0, 0, 0], ["Hg", "4d", 0, 0.3343, 0.0058], ["Se", "2b", 0, 0.5, 0.2712], ["Se", "4d", 0, 0.1619, 0.2479]], "relaxed_in": "r²SCAN+rVV10", "starting_structure": "a calculated one from the Alexandria database"}, "ground_state": {"method": "r²SCAN+rVV10", "program": "our DFT code", "energy_above_hull_meV_per_atom": 36, "magnetic_order": "none"}, "notes_on_the_results": {"notes": ["Aligned by the mean electrostatic potential, HSE06's valence-band top lies 0.26 eV below r²SCAN+rVV10's, and its conduction-band bottom 0.23 eV above r²SCAN+rVV10's, whose gap is 0.48 eV with the supercell's settings. These values leave out spin–orbit coupling, which narrows the ground state's gap by 0.08 eV. Unless it is said below, a deep level stays put while those edges move, so its depth changes by that edge's shift.", "The level (+1/0) is shallow: no deeper state of its electron was found by a search that began in PBEsol, and a hydrogen-like model with a calculated band mass of 0.091 free-electron masses binds it by under 0.01 eV.", "At a charge of +1, it has 4 Se at 2.81 Å, where Hg had 4 Se at 2.66 Å.", "These energies put the crystal 36 meV per atom above its competing phases of other formulas, so it is taken as level with them, which narrows the chemical potentials' range or fixes them.", "The 4f electrons of Nd are held in the core, so any band edge, level or trapping that they would bring is left out. At a charge of −1 the extra electrons spread widely from each of the search's usual starting structures that settled in PBEsol, whose conduction band lies too low. So four distorted starting structures were relaxed again at a k-point where that band lies 0.49 eV higher. The lowest structure that kept those electrons localised was relaxed in r²SCAN+rVV10 at the usual k-point, and kept them there too.", "With the Fermi level at the valence-band top, the formation energy is 3.89 eV at a charge of −1. By these runs that charge is never stable, and in a larger cell the defect may not keep it.", "The remaining notes are on the crystal's structure and ground state.", "In r²SCAN+rVV10, a gap as narrow as this crystal's is often half the real one, or less."]}, "run_times": {"this_property": ["Our DFT code, r²SCAN single point, 2 runs (6 atoms): 7 s (72 k-points) and 12 s (240 k-points) on 4 vCPUs (Intel Xeon 6975P-C).", "Our DFT code, r²SCAN single point with band energies, 2 runs (6 atoms, 135 k-points): 13 s (bands at 4 k-points) and 34 s (bands at 136 k-points) on 4 vCPUs.", "Our DFT code, HSE06 single point (6 atoms, 135 k-points): 59 s on 16 vCPUs (AMD EPYC).", "Our DFT code, r²SCAN single point with band energies (6 atoms, 135 k-points, bands at 4 k-points): 7 s on 4 vCPUs (AMD EPYC).", "Our DFT code, r²SCAN DFPT permittivity and Born charges with their ground state (6 atoms, 48 k-points): 3.3 min on 4 vCPUs (Intel Xeon 6975P-C).", "Our DFT code, r²SCAN DFPT Γ-point phonons with their ground state (6 atoms, 48 k-points): 7.2 min on 4 vCPUs (AMD EPYC).", "pydefect, finite-size charge corrections, 11 runs: 2 to 3 s each on 4 vCPUs (AMD EPYC), summing to 29 s.", "Its runs, timed or not, include those on the perfect crystal, and any on an element, but not those behind its hull of competing phases."]}}